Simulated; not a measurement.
{"formula": "Mg2TiRh5B2", "space_group": "P4/mbm", "property": "Seebeck coefficient against doping and temperature", "of": {"carriers": "holes"}, "method": {"name": "Boltzmann equation at a constant relaxation time, on r²SCAN's bands with spin–orbit coupling", "program": "The DFT code and BoltzTraP2 26.3.1", "known_error": "In our tests on six undoped semimetals at 300 K, it had the wrong sign in four, and missed the measured coefficients by 9 to 177 μV/K. In later tests with the DFT code on ScAs and WSi₂, whose bands overlap by over 1 eV, it had the right signs, and missed their small coefficients by up to 7 μV/K. Our only test on a doped crystal whose bands overlap by over 0.1 eV in r²SCAN was Cu₃SbSe₄, which is really a semiconductor, and there it missed measured coefficients by up to 340 μV/K."}, "notes": ["Each mass is that of one parabolic band with as many holes and the same conductivity or Seebeck coefficient. Those are of the holes alone, and count the undoped crystal's own among them. The Seebeck mass is null where no such band was found.", "The values without an axis are for grains of all orientations side by side.", "While one sign of carrier conducts, the coefficient depends on how the relaxation time changes with energy, and not on its length. The second set of values has scattering in proportion to the density of states, which in doped crystals missed measurements by more, nearly always falling short, and sometimes had the wrong sign. Among undoped semimetals it had the measured sign in CoSi, NbP, NbAs, TaAs and ScAs, but on r²SCAN's bands not in Fe₂VAl.", "Doping only moves the Fermi level in the static crystal's bands, which is crude at 10²¹ per cm³. Phonon drag and polarons are left out, and whether the crystal can be so doped or so heated isn't calculated."], "caution": "Some of these results are doubtful; see the notes after them.", "structure": {"cell": {"a": 9.388, "c": 2.936}, "sites": [["Mg", "4g", 0.1764, 0.6764, 0], ["Ti", "2a", 0, 0, 0], ["Rh", "2c", 0, 0.5, 0.5], ["Rh", "8j", 0.071, 0.2163, 0.5], ["B", "4g", 0.3764, 0.8764, 0]], "relaxed_in": "r²SCAN", "starting_structure": "a calculated one from the Materials Cloud three-dimensional crystals database, as copied in the data set Massive Atomic Diversity"}, "values": {"seebeck_coefficient_microvolt_per_K": null}, "ground_state": {"method": "r²SCAN", "program": "dft", "energy_above_hull_meV_per_atom": 2, "magnetic_order": "none"}, "notes_on_the_results": {"notes": ["The interpolation puts a band edge 52 meV beyond every calculated level, which is more than our check allows. So the figures are only a guide, and aren't counted as this crystal's values.", "The undoped crystal's own electrons and holes change the coefficient by 10 μV/K or more up to 10²¹ per cm³ at 300 K, up to 10²¹ at 600 K and up to 10²¹ at 900 K, and the second set's often at heavier doping and lower temperature too. Those values, of which some even have their sign reversed, hang on the overlap, and on giving electrons and holes the same relaxation time. r²SCAN can close a real gap. HSE06 gives these bands no gap.", "The bands have an overlap of 1.73 eV, against an overlap of 1.72 eV without spin–orbit coupling. A narrow gap or an overlap can change much with the method, and these results with it.", "Within 0.3 eV of their top, the valence bands have maxima at a point near k = (0.5, 0.5, 0.37) (2 valleys) and at A (one valley, 0.26 eV lower). Here k is in the reciprocal axes of the conventional cell. Valleys with a barrier of under 15 meV between them count as one.", "BoltzTraP2 interpolated the bands from 636 k-points that symmetry leaves distinct, and misses further points in and around the overlap by about 8 meV.", "If the real crystal has a gap, even HSE06 may leave it too narrow or closed, since the structure was relaxed without one, which can move the bonds that set it.", "The undoped values hang on the overlap, and the coefficient above all on the assumption that electrons and holes have the same relaxation time. At 600 and 900 K the two sets disagree even in its sign, so the bands alone don't settle it.", "The highest power factor is sought among the dopings of 10¹⁷ to 10²¹ per cm³ that give the coefficient the carriers' own sign, and leave the Fermi level within 0.5 eV of the overlap. At 600 and 900 K it is still rising at one of those limits. At 300 K there is no such doping. At 600 and 900 K its coefficient is under 100 μV/K in size, so the carriers' own conduction of heat would leave a poor thermoelectric."]}, "run_times": {"this_property": ["r²SCAN+SOC single point with band energies, 6 runs (20 atoms, 224 k-points): from 40 s (bands at 27 k-points) to 98 s (bands at 125 k-points) on 16 vCPUs (AMD EPYC), summing to 7.4 min.", "BoltzTraP2, band interpolation and Boltzmann transport (20 atoms, 34 bands, 636 irreducible k-points): 18 s on 4 vCPUs (AMD EPYC).", "BoltzTraP2, band interpolation and search for valleys (20 atoms, 34 bands, 636 irreducible k-points): 9 s on 4 vCPUs (AMD EPYC).", "Together these used 2.0 vCPU-hours."]}}